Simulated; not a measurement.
{"formula": "Sr4ScMoO8", "space_group": "P2/m", "property": "Bader charges", "method": {"name": "r²SCAN+U (U = 2.7 eV on Mo), with Bader's analysis of the density", "program": "our DFT code", "known_error": "In our tests on over 100 crystals, our DFT code's and VASP's mean charges of an element differed by 0.01 e in the median, and by about 0.3 e at most, in perchlorates, where our DFT code's match a calculation with all the electrons."}, "notes": ["Sites are numbered by element in the order of the structure's list, and are given only where an element's atoms differ by 0.05 e or more.", "A Bader charge is not an oxidation state: in a salt it's usually smaller, and in an alloy it also counts how the atoms share the space.", "Our own script averages the atoms' charges, and gives any maximum of the density on a bond between two like atoms of a non-metal or metalloid to those atoms.", "The remaining notes are on the crystal's structure and ground state.", "The gap in r²SCAN+U may be too narrow, but a U on Mo or W can also open a gap in a crystal that is really a metal.", "r²SCAN+U can choose the wrong magnetic order, or give one to a crystal that really has none.", "A U can give moments to a compound with one d electron that really has none, as it does the metal SrVO₃, and VO₂, whose ions really pair.", "With a U, an order of the d orbitals can distort a crystal far more than it really does."], "caution": "The crystal's structure or ground state is in some doubt; see the notes after the results.", "values": {"mean_charges_e": {"Sr": 1.6, "Sc": 2.06, "Mo": 2.64, "O": -1.39}, "charges_of_unlike_sites_e": {"O1": -1.48, "O2": -1.39, "O3": -1.33}, "mean_basin_volumes_Å3": {"Sr": 17.0, "Sc": 7.9, "Mo": 8.9, "O": 14.7}}, "structure": {"cell": {"a": 5.594, "b": 5.672, "c": 6.946, "beta": 113.46}, "sites": [["Sr", "2m", 0.3542, 0, 0.7046], ["Sr", "2n", 0.1491, 0.5, 0.2939], ["Sc", "1a", 0, 0, 0], ["Mo", "1e", 0.5, 0.5, 0], ["O", "2m", 0.1695, 0, 0.3297], ["O", "2n", 0.3419, 0.5, 0.6805], ["O", "4o", 0.2574, 0.2566, 0.9963]], "relaxed_in": "r²SCAN+U (U = 2.7 eV on Mo)", "starting_structure": "a guess, made by putting other elements into another crystal's structure, and relaxing or resizing it with learned potentials"}, "ground_state": {"method": "r²SCAN+U", "program": "our DFT code", "energy_above_hull_meV_per_atom": 7, "magnetic_order": "antiferromagnetic", "kind_of_order_is_decided_in_this_method": false}, "notes_on_the_results": {"notes": ["The remaining notes are on the crystal's structure and ground state.", "The crystal's structure is within 0.1 Å of space group Cmmm.", "The crystal's relaxation began in space group Cmmm with 14 atoms in the primitive cell, and didn't keep that symmetry.", "The magnetic order is undecided, since the lowest states are too close to rank with confidence.", "The gap depends on the order: in r²SCAN+U and on the same k-points, another state, with a net moment of 1.0 μB per formula unit, has a gap that is 0.11 eV narrower."]}, "run_times": {"this_property": ["Our DFT code, r²SCAN+U single point with Bader charges (28 atoms, 120 k-points, spin-polarised): 90 s on 16 vCPUs (AMD EPYC)."]}}